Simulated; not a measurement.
{"formula": "Sc2Zn3Ge", "space_group": "Fmmm", "property": "Bader charges", "method": {"name": "r²SCAN, with Bader's analysis of the density", "program": "our DFT code", "known_error": "In our tests on over 100 crystals, our DFT code's and VASP's mean charges of an element differed by 0.01 e in the median, and by about 0.3 e at most, in perchlorates, where our DFT code's match a calculation with all the electrons."}, "notes": ["Sites are numbered by element in the order of the structure's list, and are given only where an element's atoms differ by 0.05 e or more.", "A Bader charge is not an oxidation state: in a salt it's usually smaller, and in an alloy it also counts how the atoms share the space.", "Our own script averages the atoms' charges, and gives any maximum of the density on a bond between two like atoms of a non-metal or metalloid to those atoms.", "Electrons between the atoms, as in an electride, count as an atom's unless the density has a maximum there."], "caution": "The crystal's structure or ground state is in some doubt; see the notes after the results.", "values": {"mean_charges_e": {"Sc": 1.48, "Zn": -0.57, "Ge": -1.24}, "charges_of_unlike_sites_e": {"Zn1": -0.5, "Zn2": -0.61}, "mean_basin_volumes_Å3": {"Sc": 11.9, "Zn": 18.3, "Ge": 23.8}}, "structure": {"cell": {"a": 6.521, "b": 8.532, "c": 14.752}, "sites": [["Sc", "8f", 0.25, 0.25, 0.25], ["Sc", "8g", 0.2478, 0, 0], ["Zn", "8i", 0, 0, 0.165], ["Zn", "16m", 0, 0.2491, 0.0822], ["Ge", "8i", 0, 0, 0.3337]], "relaxed_in": "r²SCAN", "starting_structure": "a calculated one from the Alexandria database"}, "ground_state": {"method": "r²SCAN", "program": "our DFT code", "energy_above_hull_meV_per_atom": 49, "magnetic_order": "ferromagnetic", "kind_of_order_is_decided_in_this_method": false}, "notes_on_the_results": {"notes": ["The remaining notes are on the crystal's structure and ground state.", "The magnetic order is undecided, since the lowest states are too close to rank with confidence. DFT often gives a metal weak moments that the real one lacks, so this one's may not be real."]}, "run_times": {"this_property": ["Our DFT code, r²SCAN single point with Bader charges (12 atoms, 504 k-points, spin-polarised): 44 s on 16 vCPUs (AMD EPYC)."]}}